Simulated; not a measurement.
{"formula": "Sr6Si2NF", "space_group": "Fm-3m", "property": "orbital make-up of the electronic states", "method": {"name": "r²SCAN+rVV10, with Löwdin's projections of the states", "program": "our DFT code", "known_error": "In our tests on 61 crystals, our DFT code and VASP agreed within 0.05 eV on a centre and 1 point on a share nine times in ten, but another choice of orbitals often changes a share by 10 to 60% of itself, and typically moves a centre by 0.1 eV, or by 0.3 for an early metal's d and 0.7 for a metal's p."}, "notes": ["Our DFT code projects the states on free atoms' orbitals, made orthogonal by Löwdin's method, and our own script averages over energy, so counts and shares are approximate.", "A shell's centre is the mean energy of the middle 80% of its filled states, over all its element's atoms, and its marks are the means around their 10% and 90% points. Its count includes its share of the bonds, so a formally empty shell has one too.", "What a shell has below the lowest energy that is counted, as in the 2s bands of N, O and F, is left out, so its count can be short.", "Energies are from the valence-band top, and states are counted down to −12 eV. A shell may have gaps between its marks, so its centre is a mean and needn't be a level. Weight in a distant band can pull a mark far out, and the centre too.", "The shares of the highest filled and the lowest empty state are means over any states that are degenerate with them. Those within 0.3 eV can differ, since a flatter band nearby can outweigh that state.", "The rest of the states lies in shells that aren't named, such as most elements' outer s, or in no orbital, as between the atoms. Most metals' empty p shells aren't projected on, so their neighbours' counts and shares take in part of that weight.", "The empty d shell of Sr is projected on for the shares, and not for the counts.", "The d shell of Sr is wide enough to take in part of the neighbours' states, so its weight in the filled states can be too high."], "caution": "The crystal's structure or ground state is in some doubt; see the notes after the results.", "structure": {"cell": {"a": 10.157}, "sites": [["Sr", "24e", 0.2434, 0, 0], ["Si", "8c", 0.25, 0.25, 0.25], ["N", "4a", 0, 0, 0], ["F", "4b", 0.5, 0.5, 0.5]], "relaxed_in": "r²SCAN+rVV10", "starting_structure": "a calculated one from the Alexandria database"}, "values": {"filled_shells": {"Si 3p": {"electrons_per_atom": 4.3, "centre_eV": -1.24, "lower_mark_eV": -2.1, "upper_mark_eV": -0.7}, "N 2p": {"electrons_per_atom": 4.9, "centre_eV": -2.6, "lower_mark_eV": -2.8, "upper_mark_eV": -2.0}, "F 2p": {"electrons_per_atom": 5.7, "centre_eV": -8.53, "lower_mark_eV": -8.6, "upper_mark_eV": -8.5}}, "shares_within_0.3_eV_of_the_valence_band_top_percent": {"Si 3p": 72, "Sr 4d": 22, "the rest": 6}, "shares_within_0.3_eV_of_the_conduction_band_bottom_percent": {"Sr 4d": 83, "Si 3p": 9, "the rest": 8}, "shares_of_the_highest_filled_state_percent": {"Si 3p": 92, "Sr 4d": 2, "the rest": 6}, "shares_of_the_lowest_empty_state_percent": {"Sr 4d": 92, "the rest": 8}}, "ground_state": {"method": "r²SCAN+rVV10", "program": "our DFT code", "energy_above_hull_meV_per_atom": 20, "magnetic_order": "none"}, "notes_on_the_results": {"notes": ["The remaining notes are on the crystal's structure and ground state.", "In r²SCAN+rVV10, a gap as narrow as this crystal's is often half the real one, or less."]}, "run_times": {"this_property": ["Our DFT code, r²SCAN+rVV10 single point with density of states, 2 runs (10 atoms, 5×5×5 k-mesh, 10×10×10 k-mesh for the density of states): 10 to 13 s each on 16 vCPUs (AMD EPYC).", "Of these, the runs added for the analysis of the shells (methods run: r²SCAN+rVV10) used 2.7 vCPU-minutes.", "Of these, the runs added for the analysis of the band edges (methods run: r²SCAN+rVV10) used 3.5 vCPU-minutes.", "A calculation may also rest on runs that weren't added for it."]}}